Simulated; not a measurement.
{"formula": "AgZn7", "space_group": "Fm-3m", "property": "relaxed structure and formation energy", "method": {"name": "r²SCAN", "program": "dft", "known_error": "On alloys and other crystals with few anions or none in our tests, it missed measured formation enthalpies by 0.05 eV per atom and volumes by 1.5% on average. Its competing phases and elements may have used any of our builds. Put on one zero, their energies agreed within 0.13 meV per atom in nine of ten, but about one magnetic run in fifty ended in another state."}, "notes": ["A learned potential took the relaxation's first steps, and DFT finished it. No distortion of lower symmetry was looked for, except any that an order of spins or orbitals brings, so the crystal may be unstable against one.", "The hull is built from a list of measured and predicted phases of these elements, in the same method. Most of those were relaxed by a learned potential and then loosely by DFT, which in a few left the potential's cell as it was.", "In our tests the cohesive energies of 22 transition metals missed by 0.4 eV per atom on average, and a compound carries its elements' errors in proportion.", "The states at the Fermi level are averaged over about 0.1 eV.", "A label such as Zn1 counts that element's sites, in the structure's order.", "The formation energy is relative to fcc Ag and hcp Zn.", "Our list of phases has no other structure of this formula, so none was compared."], "values": {"formation_energy_eV_per_atom": 0.027, "energy_above_hull_meV_per_atom": 51, "cohesive_energy_eV_per_atom": 1.62, "band_gap_eV": 0.0, "states_at_fermi_level_per_eV_per_atom": 0.31, "unenhanced_sommerfeld_coefficient_mJ_per_K2_per_mol_of_atoms": 0.73, "density_g_per_cm3": 8.07, "volume_Å3_per_atom": 14.55, "magnetic_order": "none", "dimensions_of_bonding": 3, "is_polar": false, "nearest_neighbours_Å": {"Ag–Zn": 2.74, "Zn–Zn": 2.74}, "neighbours": {"Ag": "12 Zn at 2.74 Å [cuboctahedron]", "Zn1": "12 Zn at 2.74 Å [cuboctahedron]", "Zn2": "2 Ag at 2.74 Å and 10 Zn at 2.74 Å [cuboctahedron]"}, "lowest_mixture_of_other_formulas": [{"formula": "AgZn5", "space_group": "P-62m", "share_of_atoms": 0.75, "formation_energy_eV_per_atom": -0.032, "structure_is_from": "OQMD"}, {"formula": "Zn", "share_of_atoms": 0.25}], "energy_above_that_mixture_meV_per_atom": 51}, "structure": {"cell": {"a": 7.751}, "sites": [["Ag", "4a", 0, 0, 0], ["Zn", "4b", 0.5, 0.5, 0.5], ["Zn", "24d", 0, 0.25, 0.25]], "relaxed_in": "r²SCAN", "before_relaxation": {"source": "a calculated one from the Alexandria database", "space_group": "Fm-3m", "cell": {"a": 7.896}, "sites": [["Ag", "4a", 0, 0, 0], ["Zn", "4b", 0.5, 0.5, 0.5], ["Zn", "24d", 0, 0.25, 0.25]]}}, "notes_on_the_results": {"notes": ["The relaxed crystal is itself among the listed phases, one from Alexandria.", "No lower state came from starting with parallel spins."]}, "run_times": {"relaxation_and_ground_state": ["The learned potential PET-MAD, first guess at the structure, which DFT may not use (8 atoms): 14 s on 4 vCPUs (AMD EPYC).", "r²SCAN single point, 5 runs (8 atoms): from 3 s (7×7×7 k-mesh, light settings) to 12 s (9×9×9 k-mesh) on 4 vCPUs, summing to 39 s.", "r²SCAN relaxation (8 atoms, 7×7×7 k-mesh, 7 steps): 21 s on 4 vCPUs (Intel Xeon).", "r²SCAN single point with band energies (8 atoms, 7×7×7 k-mesh, bands at 72 k-points): 5 s on 16 vCPUs (AMD EPYC).", "Together these used 6.3 vCPU-minutes."]}}